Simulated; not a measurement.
{"defect": "a vacancy of O", "place": "3.7 Å into the amorphous ZrO₂ from interface 3, the second interface of SiO₂ with ZrO₂", "stack": "ZrO₂/SiO₂ on Si(001)", "series": ["the O vacancy in a stack of ZrO₂/SiO₂ on Si(001), by its depth at interface 3, the second interface of SiO₂ with ZrO₂"], "model": "The clean cell has 289 atoms and is 10.9 × 10.9 Å in the plane. It repeats 16 Å of Si, 6 Å of amorphous SiO₂, 10 Å of amorphous ZrO₂ and 6 Å of amorphous SiO₂, with no vacuum. The cell is a periodic stack of 16 Å of Si(001), at its own r²SCAN lattice in the plane, and 10 Å of amorphous ZrO₂, of about 5.5 g/cm³, with 6 Å of amorphous SiO₂ between them on each side. The channel's two faces have 24 Si–O and 4 Si–H bonds, and 2 Si–Si between their own atoms. The film has just enough oxygen to close every shell. The learned potentials NEP89 and PET-MAD melted the film and cooled it over about 160 ps, with restraints that kept the faces' chosen bonds, the layers and a small dipole, and kept it from crystallising. It was chosen from several such quenches for a clean gap and a weak field in the channel, in r²SCAN, as HfO₂/SiO₂ on Si(001), whose elements were then changed. r²SCAN made and undid 12 defects in it, to let it settle, and relaxed its atoms and its period. A real interface has many local structures, and this is only one model.", "method": "Plane-wave PAW DFT in our DFT code, with waves that fade out about a cutoff of 510 eV and end at 561, the one k-point (¼, ¼, ¼) and 0.01 eV of Gaussian smearing. The meta-GGA r²SCAN and the screened hybrid HSE06 each relaxed all the atoms, at a fixed lattice. The learned potential PET-MAD, which knows no charge, relaxed 34 starts near this site and proposed 7 forms. Rough neutral single points, and then the relaxed states' orbitals, suggested which charges could be stable with the Fermi level between about -1.6 and 1.8 eV on HSE06's scale below. No charge past ±4 was tried, nor past ±2 in a cell that differs from the clean one only by an O atom or an added H. r²SCAN relaxed the likeliest forms, and some that were built by rule, with the charge +2, +1, 0 or −1. In each charge that it held, it also relaxed any new form among the lowest two that another learned potential found from those forms and 32 or more distortions. That search had two rounds, whose starts and forms are counted together, repeats included. The second had more and other distortions, and handed up to twice as many forms to r²SCAN. HSE06 relaxed the lowest of them and further starts, with the charge +2, +1, 0 or −1. Each charge's lowest state was then solved again, in every functional, with a free spin and a search for lower electronic states. A charge counts only if it stays at the defect. Its periodic images are removed by this study's own solution of Komsa and Pasquarello's model, with a Gaussian charge and a fitted dipole between layers of calculated permittivity, lined up at the far atoms. As a check, HSE06 relaxed each state again in a cell of twice the area, without that search. A layer's band edges are calculated apart, in the same functional on a k-mesh, and lined up by the potential at its inner atoms. They are the bulk material's, and lack a thin layer's confinement, though a monolayer's are those of the lone sheet. A crystal's have r²SCAN's shift from spin–orbit coupling, which nothing else has, and a glass's lie in the tails of its bands. No energy has vibrations or temperature.", "known_errors": "Against 10 measured levels of dangling bonds at Si and SiC under SiO₂, HSE06 was 0.58 eV off on average (28% of the gap). That failed our check, as it did no better between like cases than predicting no change. On Si its +1/0 levels were on average 0.31 eV too low (28%), and its 0/−1 levels 0.13 eV too high (12%). On SiC those of a C adatom over a second-layer C, which may not be the measured centre, were 2.01 eV too high (62%). Against 46 measured levels of main-group defects in bulk crystals, placed in the middle of such stacks' channels, HSE06 gave a value for 43, and was 0.13 eV off on average (7% of the gap). That missed our marks, but beat predicting no change between like cases. Against 24 measured levels of transition metals placed likewise, HSE06 was 0.18 eV off on average (13% of the gap). That passed our check. Against 9 measured levels in insulators, which are less surely assigned, HSE06 gave a value for 7, and was 0.54 eV off on average (8% of the insulator's calculated gap), mostly too low. That missed our marks, but beat predicting no change between like cases. Against 36 measured valence offsets at insulators, HSE06 was 0.73 eV off on average (36% of their size), mostly too low. That missed our marks, but beat predicting no change between like cases. HSE06's isotropic hyperfine couplings were a median of 22% from 9 measured ones. That missed our marks, but beat predicting no change between like cases. This stack's HSE06 barrier for holes from Si into amorphous SiO₂, as a mean over its interfaces, is 0.61 eV (14%) under the median of 4 laboratories' measurements. This stack's HSE06 barrier for electrons from the valence edge of Si into amorphous SiO₂, as a mean over its interfaces, is 0.63 eV (15%) under the median of 2 laboratories' measurements. A 4×4 k-mesh moved r²SCAN's formation energies of seven defects by up to 0.03 eV (about 1%) in a stack on Si that is 12 Å wide, and a Si vacancy's by 0.18 eV (about 5%) in one of 11 Å. The search for forms had one round unless the method says two, and it can miss a lower one, above all in a glass. After one round, a harder search put some charge over 0.1 eV lower in r²SCAN in 18 of 70 random defects, by 0.55 eV on average (19% of those formation energies) and up to 1.3. After two, a third round did so in 8 of 50 others, by 0.47 eV on average (23% of those formation energies) and up to 1.0. A state with fewer than two unpaired electrons had our DFT code's light search for lower electronic states, and its standard one lowered none of 180 such states. In 139 defects, VASP's r²SCAN levels on the same structures differed by 0.02 eV on average (0.8% of the first layer's HSE06 gap).", "notes": ["No vacancy was annealed. An ionic glass can close up around an ionised one, so charge +2 may reach lower forms, which would raise its levels. In two bulk cells of amorphous IGZO, anneals gained 0.5 to 0.9 eV, though much of that may have been the glass's own ageing.", "The defect may have further levels in its own layer's wider gap, since a charge whose orbital lies in the bands of Si can't be kept on it here.", "In the cell of twice the area, the stack rearranged far from the defect in charge +2, so that gives no check."], "conventions": "Edges, levels and orbitals count from each functional's own valence edge of Si, where that layer comes nearest to the defect. A formation energy has the Fermi level there, and exchanges atoms with O₂ molecules. Atoms keep their numbers in the clean stack. The near atoms' places count from the defect's centre, with z across the layers. Each is at its periodic image nearest that, so a bond may cross the cell's edge. An IAO charge is an atom's charge in our DFT code's intrinsic atomic orbitals. A distortion includes any shift of whole layers against each other, which so small a cell can exaggerate.", "the_site_in_the_clean_stack_in_HSE06": {"atoms": [{"atom": "O247", "bonds_angstrom": ["Zr 1.966", "Zr 2.092", "Zr 2.289"], "bond_angles_degrees": [93.5, 102.3, 131.0], "iao_charge": -0.75}], "distances_between_its_neighbours_angstrom": [3.11, 3.42, 3.69]}, "band_edges_eV": {"HSE06": {"Si": {"valence": 0.0, "conduction": 1.13}, "amorphous ZrO₂": {"valence": -3.24, "conduction": 1.83}, "amorphous SiO₂": {"valence": -3.85, "conduction": 3.62}}, "HISS": {"Si": {"valence": 0.0, "conduction": 1.41}, "amorphous ZrO₂": {"valence": -3.65, "conduction": 2.2}, "amorphous SiO₂": {"valence": -4.37, "conduction": 4.17}}, "TASK": {"Si": {"valence": 0.0, "conduction": 1.0}, "amorphous ZrO₂": {"valence": -3.0, "conduction": 1.68}, "amorphous SiO₂": {"valence": -3.62, "conduction": 4.88}}, "r²SCAN": {"Si": {"valence": 0.0, "conduction": 0.76}, "amorphous ZrO₂": {"valence": -2.77, "conduction": 1.22}, "amorphous SiO₂": {"valence": -3.26, "conduction": 3.1}}, "G₀W₀ from HSE06, in the bulk crystal, on HSE06's scale, with no like correction to the defect's levels": {"known_error": "G₀W₀'s edges aren't shown to be better than the hybrids'. It has no vertex terms or vibrations, its gap of Si is 1.41 eV, or 26% over the 1.12 measured at room temperature, and a start from r²SCAN made seven crystals' gaps 6 to 15% narrower.", "Si": {"valence": -0.55, "conduction": 0.86}}}, "lowest held charges as the Fermi level rises through the gap of Si": {"HSE06": ["+2", "0"], "HISS": ["+2", "+1", "0"], "TASK": ["+2", "0"], "r²SCAN": ["+1", "0"]}, "charge_transition_levels": [{"charges": "+2/+1", "against Si": {"in the gap": ["HSE06", "HISS", "TASK"]}, "in_HSE06": {"both_charges_can_be_the_lowest": false, "note": "The two charges differ in their bonds, so the distortion and any relaxation energy include that rebonding, which may have a barrier.", "from the edges of Si, eV": {"under_conduction": 0.51}, "from the edges of amorphous ZrO₂, eV": {"over_valence": 3.85, "under_conduction": 1.21}, "from the edges of amorphous SiO₂, eV": {"over_valence": 4.46, "under_conduction": 3.01}, "at the fixed atoms of charge +2": {"relaxation_energy_eV": 1.41}}}, {"charges": "+2/0", "against Si": {"in the gap": ["HSE06", "HISS", "TASK"]}, "in_HSE06": {"both_charges_can_be_the_lowest": true, "note": "The two charges differ in their bonds, so the distortion and any relaxation energy include that rebonding, which may have a barrier.", "from the edges of Si, eV": {"under_conduction": 0.53}, "from the edges of amorphous ZrO₂, eV": {"over_valence": 3.83, "under_conduction": 1.23}, "from the edges of amorphous SiO₂, eV": {"over_valence": 4.44, "under_conduction": 3.03}}}, {"charges": "+1/0", "eV": {"HSE06": 0.57, "HISS": 0.74, "TASK": 0.43, "r²SCAN": 0.35}, "against Si": {"in the gap": ["HSE06", "HISS", "TASK", "r²SCAN"]}, "in_HSE06": {"both_charges_can_be_the_lowest": false, "mass_weighted_distortion_angstrom_root_u": 3.1, "from the edges of Si, eV": {"over_valence": 0.57, "under_conduction": 0.55}, "from the edges of amorphous ZrO₂, eV": {"over_valence": 3.81, "under_conduction": 1.25}, "from the edges of amorphous SiO₂, eV": {"over_valence": 4.42, "under_conduction": 3.05}, "at the fixed atoms of charge +1": {"vertical_level_eV": 1.36, "relaxation_energy_eV": 0.79}, "eV in a cell of twice the area": 0.54}}], "U = E(q+1) + E(q−1) − 2E(q), in eV, by q": {"+1": {"HSE06": -0.04, "HISS": 0.05, "TASK": -0.1}}, "charge_states": [{"charge": "+2", "formation_energy_eV": {"HSE06": 4.9, "HISS": 5.05}, "in_HSE06": {"net_spin_moment_mu_B": 0, "atoms": [{"atom": "Zr150", "bonds_angstrom": {"O261": 2.027, "O248": 2.05, "O246": 2.054, "O124": 2.133, "O218": 2.303, "O178": 2.383}, "iao_charge": 1.67, "iao_charge_in_the_clean_stack": 1.65}, {"atom": "Zr168", "bonds_angstrom": {"O165": 2.021, "O142": 2.039, "O146": 2.058, "O229": 2.146, "O196": 2.186, "O288": 2.263}, "iao_charge": 1.59, "iao_charge_in_the_clean_stack": 1.6}, {"atom": "Zr123", "bonds_angstrom": {"O142": 1.911, "O265": 2.031, "O218": 2.06, "O261": 2.06, "O270": 2.136}, "iao_charge": 1.56, "iao_charge_in_the_clean_stack": 1.64}, {"atom": "O193", "bonds_angstrom": {"Zr174": 1.955, "Zr204": 2.072, "Zr283": 2.632}, "bond_angles_degrees": [101.9, 109.3, 136.2], "iao_charge": -0.79, "iao_charge_in_the_clean_stack": -0.81}, {"atom": "O142", "bonds_angstrom": {"Zr123": 1.911, "Zr168": 2.039}, "bond_angles_degrees": [146.0], "iao_charge": -0.77, "iao_charge_in_the_clean_stack": -0.81}, {"atom": "Zr255", "bonds_angstrom": {"O238": 2.0, "O225": 2.042, "O277": 2.056, "O130": 2.058, "O200": 2.194, "O196": 2.226}, "iao_charge": 1.6, "iao_charge_in_the_clean_stack": 1.58}, {"atom": "Zr239", "bonds_angstrom": {"O241": 1.938, "O231": 2.009, "O256": 2.082, "O215": 2.121, "O132": 2.216}, "iao_charge": 1.68, "iao_charge_in_the_clean_stack": 1.67}, {"atom": "O273", "bonds_angstrom": {"Zr283": 2.06, "Zr274": 2.087, "Zr208": 2.269}, "bond_angles_degrees": [102.7, 103.0, 146.8], "iao_charge": -0.8, "iao_charge_in_the_clean_stack": -0.83}], "distances_across_the_defect_angstrom": {"Zr150–Zr123": 3.34, "Zr168–Zr123": 3.78, "Zr150–Zr168": 4.42}, "new_bonds_angstrom": {"O124–Zr150": 2.13, "O193–Zr283": 2.63}, "broken_bonds_angstrom": {"Zr123–O193": 3.66, "O142–Zr255": 3.36, "Zr239–O273": 2.93, "O261–Zr268": 3.32}, "largest_move_of_a_host_atom_angstrom": {"within 5 Å": 1.05, "beyond": 0.35}, "localised_orbitals": [{"eV": 1.81, "spin": "both", "filling": 0.0, "share_on_the_near_atoms": 0.37, "largest_shares": {"Zr150": 0.1, "Zr168": 0.1, "Zr274": 0.09, "Zr148": 0.06}}, {"eV": 2.03, "spin": "both", "filling": 0.0, "share_on_the_near_atoms": 0.43, "largest_shares": {"Zr150": 0.15, "Zr168": 0.1, "Zr148": 0.07, "Zr136": 0.06}}], "included_correction_for_periodic_images_eV": -0.75, "near_atoms_angstrom": {"O142": [-0.88, 0.35, -1.32], "Zr168": [-1.59, -1.41, -0.56], "Zr123": [0.66, 1.35, -1.82], "O261": [1.87, 1.44, -0.15], "Zr150": [2.65, -0.4, 0.22], "O146": [-0.6, -2.51, 0.87], "O240": [-0.72, 2.09, 1.65], "O218": [2.05, -0.16, -1.99], "O229": [0.0, -2.38, -1.64], "O288": [-2.87, 0.2, 0.38], "O178": [1.76, -1.47, 2.15], "Zr204": [-2.44, 2.2, 0.8], "O246": [2.44, -2.33, -0.44], "Zr122": [0.88, -3.66, -0.12], "O280": [-0.87, -1.2, 3.54], "O248": [3.39, 0.79, 1.72], "O270": [0.57, 3.49, -1.8], "O165": [-3.18, -2.46, 0.1], "O196": [-2.42, -2.09, -2.46], "O265": [0.73, 1.13, -3.84], "O193": [-2.4, 3.2, -1.01], "O124": [4.49, 0.39, -0.53], "O238": [-4.29, -0.1, -2.0], "Zr255": [-3.19, -0.37, -3.65], "O277": [-2.17, 1.29, -4.31], "O130": [-1.58, -1.22, -4.6], "Zr174": [-1.23, 4.52, -1.87], "Zr274": [-3.53, -4.05, -2.88], "Zr208": [-3.54, 2.97, -4.44], "Zr283": [-4.79, 4.17, -1.54], "O225": [-4.18, -1.7, -4.84], "O200": [-4.72, 0.91, -4.58], "O273": [-4.07, 4.87, -3.33], "O215": [-3.21, -4.35, -5.05], "O231": [4.52, -4.47, -4.86], "O256": [-5.35, 3.79, -5.29], "O132": [-5.24, -3.08, -6.54], "Zr239": [-4.9, -5.21, -6.02], "O241": [-5.07, 5.23, -7.89]}}}, {"charge": "+1", "formation_energy_eV": {"HSE06": 5.52, "HISS": 5.73, "r²SCAN": 5.94}, "in_HSE06": {"net_spin_moment_mu_B": 1, "atoms": [{"atom": "Zr150", "bonds_angstrom": {"O248": 2.029, "O246": 2.042, "O261": 2.116, "O218": 2.196, "O178": 2.334}, "iao_charge": 1.44, "iao_charge_in_the_clean_stack": 1.65}, {"atom": "Zr168", "bonds_angstrom": {"O165": 2.037, "O142": 2.088, "O229": 2.109, "O288": 2.17, "O146": 2.193, "O196": 2.206}, "iao_charge": 1.48, "iao_charge_in_the_clean_stack": 1.6}, {"atom": "Zr123", "bonds_angstrom": {"O265": 2.026, "O142": 2.069, "O261": 2.118, "O218": 2.149, "O270": 2.181, "O193": 2.335}, "iao_charge": 1.55, "iao_charge_in_the_clean_stack": 1.64}], "distances_across_the_defect_angstrom": {"Zr150–Zr123": 3.26, "Zr168–Zr123": 3.62, "Zr150–Zr168": 3.83}, "largest_move_of_a_host_atom_angstrom": {"within 5 Å": 0.27, "beyond": 0.1}, "hirshfeld_spins": {"Zr150": 0.44, "Zr168": 0.2, "Zr123": 0.13}, "hyperfine_couplings_MHz": [{"atom": "Zr150", "isotope": "Zr-91", "isotropic": -281.7, "principal_values": [-303.5, -271.9, -269.7]}, {"atom": "Zr168", "isotope": "Zr-91", "isotropic": -39.7, "principal_values": [-58.4, -31.8, -28.9]}, {"atom": "Zr123", "isotope": "Zr-91", "isotropic": -6.6, "principal_values": [-15.5, -3.0, -1.3]}, {"atom": "O146", "isotope": "O-17", "isotropic": -6.7, "principal_values": [-11.5, -4.2, -4.2]}], "localised_orbitals": [{"eV": -0.79, "spin": "up", "filling": 1.0, "share_on_the_near_atoms": 0.91, "largest_shares": {"Zr150": 0.39, "Zr168": 0.15, "Zr123": 0.08}}, {"eV": 1.21, "spin": "down", "filling": 0.0, "share_on_the_near_atoms": 0.85, "largest_shares": {"Zr150": 0.28, "Zr168": 0.17, "Zr123": 0.13, "O142": 0.04}}, {"eV": 1.8, "spin": "up", "filling": 0.0, "largest_shares": {"Zr150": 0.21, "Zr123": 0.08, "Zr274": 0.05, "Zr168": 0.04}}, {"eV": 2.03, "spin": "down", "filling": 0.0, "share_on_the_near_atoms": 0.47, "largest_shares": {"Zr150": 0.17, "Zr168": 0.09, "Zr148": 0.05, "Zr136": 0.04}}], "included_correction_for_periodic_images_eV": -0.16, "near_atoms_angstrom": {"Zr150": [1.97, -0.34, 0.25], "Zr168": [-1.6, -1.39, -0.66], "Zr123": [0.27, 1.47, -1.87], "O142": [-1.27, 0.11, -2.08], "O261": [1.77, 1.67, -0.38], "O218": [1.67, -0.16, -1.92], "O240": [-0.65, 1.9, 1.83], "O288": [-2.76, 0.15, 0.32], "O229": [-0.02, -2.42, -1.61], "O146": [-0.73, -2.69, 0.88], "O178": [1.5, -1.51, 2.22], "O193": [-1.52, 2.68, -0.98], "Zr204": [-2.27, 2.13, 0.85], "O246": [2.38, -2.24, -0.35], "O248": [3.08, 0.72, 1.58], "Zr122": [0.87, -3.67, -0.11], "O280": [-0.96, -1.26, 3.59], "O165": [-3.15, -2.59, -0.1], "O265": [0.72, 1.28, -3.83], "O196": [-2.41, -2.14, -2.57], "O270": [0.6, 3.62, -2.06]}}, "change of HSE06's formation energy in a cell of twice the area, eV": 0.04}, {"charge": "0", "formation_energy_eV": {"HSE06": 6.09, "HISS": 6.47, "r²SCAN": 6.29}, "in_HSE06": {"net_spin_moment_mu_B": 0, "atoms": [{"atom": "Zr150", "bonds_angstrom": {"O246": 2.066, "O248": 2.099, "O261": 2.13, "O218": 2.14, "O178": 2.429}, "iao_charge": 1.31, "iao_charge_in_the_clean_stack": 1.65}, {"atom": "Zr168", "bonds_angstrom": {"O142": 2.061, "O165": 2.107, "O229": 2.121, "O288": 2.162, "O146": 2.253, "O196": 2.334}, "iao_charge": 1.39, "iao_charge_in_the_clean_stack": 1.6}, {"atom": "Zr123", "bonds_angstrom": {"O265": 2.071, "O142": 2.086, "O261": 2.12, "O218": 2.184, "O270": 2.222, "O193": 2.3}, "iao_charge": 1.44, "iao_charge_in_the_clean_stack": 1.64}], "distances_across_the_defect_angstrom": {"Zr150–Zr123": 3.14, "Zr168–Zr123": 3.45, "Zr150–Zr168": 3.63}, "largest_move_of_a_host_atom_angstrom": {"within 5 Å": 0.13, "beyond": 0.05}, "localised_orbitals": [{"eV": -0.06, "spin": "both", "filling": 1.0, "share_on_the_near_atoms": 0.91, "largest_shares": {"Zr150": 0.33, "Zr168": 0.2, "Zr123": 0.14}}, {"eV": 1.89, "spin": "both", "filling": 0.0, "share_on_the_near_atoms": 0.36, "largest_shares": {"Zr150": 0.1, "Zr274": 0.09, "Zr168": 0.07, "Zr123": 0.06}}], "included_correction_for_periodic_images_eV": 0.0, "near_atoms_angstrom": {"Zr150": [1.88, -0.31, 0.19], "Zr168": [-1.52, -1.28, -0.66], "Zr123": [0.24, 1.45, -1.83], "O142": [-1.31, 0.1, -2.18], "O261": [1.86, 1.71], "O218": [1.69, -0.18, -1.94], "O240": [-0.62, 1.98, 1.87], "O288": [-2.77, 0.19, 0.31], "O229": [-0.03, -2.43, -1.64], "O146": [-0.72, -2.71, 0.89], "O178": [1.5, -1.54, 2.25], "Zr204": [-2.22, 2.14, 0.85], "O193": [-1.52, 2.66, -0.99], "O246": [2.36, -2.25, -0.36], "O248": [3.0, 0.78, 1.59], "Zr122": [0.87, -3.67, -0.12], "O280": [-0.95, -1.25, 3.6], "O165": [-3.11, -2.52, -0.08], "O265": [1.27, -3.84], "O196": [-2.43, -2.16, -2.62], "O270": [3.64, -2.05]}}, "change of HSE06's formation energy in a cell of twice the area, eV": 0.0}], "to_add_to_HSE06's_formation_energies_eV": {"with O from amorphous ZrO₂ that is in equilibrium with the element Zr": -5.16, "with O from amorphous SiO₂ that is in equilibrium with the element Si": -4.29}, "charges_tried_and_not_held": {"HSE06": {"−1": "an electron lay in the stack's own empty states, wholly or in part"}, "r²SCAN": {"+2": "a hole lay in the stack's own filled states, wholly or in part", "−1": "an electron lay in the stack's own empty states, wholly or in part"}}, "agreement_of_the_functionals": {"formation_energies_of_one_sign": "3 of 3"}, "levels_in_a_second_code_eV": {"about": "Single points in VASP 6.6.1, at 600 eV in r²SCAN and 450 eV in HSE06, on the same structures, in the lowest of the spins tried and with no test of where the charge lies, with the same correction, and lined up with our DFT code's band edges by the middle of the clean cell's gap.", "r²SCAN": {"+1/0": 0.36}}, "run_times": ["r²SCAN relaxation in our DFT code, 12 runs (288 to 289 atoms): 106 to 768 s each on 16 vCPUs (AMD EPYC, AMD EPYC 9755, Intel Xeon).", "search of the defect's forms with the learned potential PET-MAD, 2 runs (288 atoms): 287 to 307 s each on 16 vCPUs (AMD EPYC).", "r²SCAN single point with a search for lower states in our DFT code, 3 runs (288 to 289 atoms): 267 to 1,020 s each on 16 vCPUs (AMD EPYC, Intel Xeon).", "r²SCAN rough single points on the proposed forms in our DFT code, 2 runs (288 atoms): 107 to 145 s each on 16 vCPUs (AMD EPYC).", "relaxations with a learned potential, and not DFT, 4 runs (288 atoms): 7 to 17 s each on one shared H100.", "HSE06 relaxation in our DFT code, 5 runs (288 to 289 atoms): 347 to 4,743 s each on 32 vCPUs (AMD EPYC, AMD EPYC 9755, Intel Xeon).", "HSE06 single point with a search for lower states in our DFT code, 4 runs (288 to 289 atoms): 1,065 to 2,503 s each on 32 vCPUs (AMD EPYC, Intel Xeon).", "HISS single point with a search for lower states in our DFT code, 3 runs (288 atoms): 73 to 97 s each on one H100.", "HISS single point with a search for lower states in our DFT code (289 atoms): 1,199 s on 32 vCPUs (AMD EPYC).", "TASK single point with a search for lower states in our DFT code, 3 runs (288 atoms): 17 to 29 s each on one H100.", "TASK single point with a search for lower states in our DFT code (289 atoms): 371 s on 16 vCPUs (AMD EPYC).", "HSE06 single point with a search for lower states in our DFT code, 3 runs (288 atoms): 126 to 290 s each on one H100.", "HSE06 relaxation in our DFT code, 4 runs (577 to 578 atoms): 58 to 108 s each on one H100."]}